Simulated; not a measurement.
{"material": "amorphous Al₆₇Y₃₃ oxynitride with 28% N", "family": "silicate glasses and oxynitrides", "design": {"base": "Al", "second": "Y", "second_percent": 33, "third": null, "third_percent": 0, "fourth": null, "fourth_percent": 0, "nitrogen": 28}, "nominal_atomic_percent": {"Al": 28.93, "N": 15.91, "O": 40.91, "Y": 14.25}, "method": "The learned potential PET-MAD-S 1.6 cooled 6 melts of about 100 atoms (starting temperature 3400 to 4200 K) at 75 to 92 K/ps, with its pressure corrected to DFT's, to 45% of their starting temperature, and then to 300 K in a few ps. r²SCAN+rVV10 then relaxed each glass's atoms and volume at 0 K. Springs kept the hot anions from pairing. So fast a quench leaves more disorder than a real glass has, and the composition may really crystallise or unmix. VASP then calculated the cells in r²SCAN+rVV10 at one k-point, without spin. A cell counts as relaxed if no force is over 0.15 eV/Å. A learned potential proposes how the ions follow a strain or a field, and directions in which it slides are pinned. That can leave one cell's modulus a fifth too high. The moduli are Voigt's averages, an upper bound. Neighbours are counted within 1.32 times the cation's usual distance to its three nearest anions, and their means are over the cations. The mean bond length averages each kind of bond's median. The formation energy is from the elements' crystals and molecules, whose runs had their own cutoff and k-meshes, with no correction. The electrons' responses are plain r²SCAN's. The spectrum is of independent electrons on a finer mesh, with the empty bands raised by HSE06's shift. Tauc's line is fitted where α is 30,000 to 200,000 per cm, and no gap is given where it ends well below the cells' lowest transitions. The index is at 633 nm, from ε∞ in a finite field, with that spectrum's dispersion.", "check_against_measurements": {"summary": "Against measurements on dense films and bulk glasses of oxides and oxynitrides, this method's mean error, and its root-mean-square error in a change, were: density 1% low and 5% (45 cases); Young's modulus 18% low and 21% (29 cases); index 1% high and 3% (34 cases); dielectric constant κ 3% low and 37% (76 cases); Tauc gap 13% low and 23% (31 cases, and 1 with no value). Over amorphous materials of all sorts, they were 1% high and 2% for 50 bond lengths, and 1% high and 13% for 53 coordination numbers. No formation energy or thermal conductivity was compared.", "properties": {"density": {"bar": "met", "least_change_taken_as_resolved": "12%"}, "Young's modulus": {"bar": "missed, with an error in a change of 21% (23% among films), against a bar of 11% and 64% for predicting no change", "least_change_taken_as_resolved": "26%"}, "refractive index": {"bar": "missed, with an error in a change of 4.1% among films, against a bar of 3.5% and 19% for predicting no change", "least_change_taken_as_resolved": "7%"}, "dielectric constant κ": {"bar": "missed, with an error in a change of 37% (45% among films), against a bar of 15% and 90% for predicting no change", "least_change_taken_as_resolved": "45%"}, "Tauc gap": {"bar": "missed, with an error in a change of 23%, against a bar of 9% and 39% for predicting no change", "least_change_taken_as_resolved": "26%"}, "mean bond length": {"bar": "missed, with an error in a change of 2.7% among films, against a bar of 2% and 22% for predicting no change", "least_change_taken_as_resolved": "4%"}, "mean coordination number": {"bar": "missed, with an error in a change of 13% (15% among films), against a bar of 10% and 69% for predicting no change", "least_change_taken_as_resolved": "17%"}}}, "density_g_per_cm3": {"mean": 3.898, "standard_error": 0.022, "cells": 6}, "youngs_modulus_gpa": {"mean": 135.71, "standard_error": 4.529, "cells": 6}, "refractive_index": {"mean": 1.935, "standard_error": 0.011, "cells": 4}, "static_dielectric_constant": {"mean": 13.627, "standard_error": 0.261, "cells": 4}, "tauc_gap_ev": {"mean": 4.225, "standard_error": 0.238, "cells": 4}, "mean_coordination": {"mean": 4.846, "standard_error": 0.017, "cells": 6}, "mean_bond_length_angstrom": {"mean": 2.042, "standard_error": 0.003, "cells": 6}, "formation_energy_ev_per_atom": {"mean": -2.84, "standard_error": 0.011, "cells": 6}, "reuss_lower_bound_on_youngs_modulus_gpa": 123.153, "neighbours": {"Al": {"N": {"number": 1.517, "median_distance_angstrom": 1.862}, "O": {"number": 2.649, "median_distance_angstrom": 1.797}}, "N": {"Al": {"number": 2.75, "median_distance_angstrom": 1.862}, "Y": {"number": 1.396, "median_distance_angstrom": 2.421}}, "O": {"Al": {"number": 1.874, "median_distance_angstrom": 1.797}, "Y": {"number": 1.63, "median_distance_angstrom": 2.314}}, "Y": {"N": {"number": 1.558, "median_distance_angstrom": 2.421}, "O": {"number": 4.663, "median_distance_angstrom": 2.314}}}, "spectrum": {"note": "Near and below the gap it includes the defect states that so fast a quench leaves.", "photon_energy_ev": [3.2, 3.7, 4.2, 4.7, 5.2, 5.7, 6.2, 6.7, 7.2], "epsilon_2": [0.0, 0.011, 0.061, 0.192, 0.448, 0.938, 1.487, 2.12, 2.686]}, "notes_on_the_results": {"remarks": ["HSE06's highest filled and lowest empty levels at Γ, which may be a defect's, lie 4.29, 4.14, 3.43, 4.11 eV apart in the cells. It puts the six levels on each side of the gap 0.91 eV further apart, on average, than r²SCAN does.", "Tauc's line is fitted to the cells' mean r²SCAN spectrum of independent electrons, raised by that much, where α is 30,000 to 200,000 cm⁻¹. α first reaches 10,000 cm⁻¹ at 4.40 eV and 100,000 cm⁻¹ at 5.60 eV.", "The cells' own indices are 1.934, 1.908, 1.964, 1.935, and those cells' mean density is 3.907 g/cm³."]}, "run_times": ["melt and quench on the learned potential PET-MAD-S 1.6 (with VASP's single points, to correct its pressure), 6 runs (97 to 102 atoms): 3,048 to 6,512 s each on 4 vCPUs (AMD EPYC, Intel Xeon).", "r²SCAN+rVV10 relaxation in VASP, 6 runs (97 to 102 atoms): 295 to 757 s each on 16 vCPUs (AMD EPYC, Intel Xeon).", "r²SCAN response to a field in VASP, 4 runs (97 to 102 atoms): 744 to 1,885 s each on 16 vCPUs (AMD EPYC, Intel Xeon).", "r²SCAN+rVV10 force constants in VASP, 4 runs (97 to 102 atoms): 462 to 822 s each on 16 vCPUs (AMD EPYC).", "r²SCAN+rVV10 elastic constants in VASP, 6 runs (97 to 102 atoms): 652 to 1,223 s each on 16 vCPUs (AMD EPYC, Intel Xeon).", "HSE06 levels in VASP, 4 runs (97 to 102 atoms): 163 to 213 s each on 16 vCPUs (AMD EPYC).", "r²SCAN optical spectrum in VASP, 4 runs (97 to 102 atoms): 472 to 924 s each on 16 vCPUs (AMD EPYC, Intel Xeon)."]}